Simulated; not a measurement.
{"formula": "Fe3O2(BO3)", "space_group": "Pbam", "property": "a calculation that gave no result", "of": {"calculation": "magnetocrystalline anisotropy", "settings": {"functional": "r2SCAN", "self-consistent": false}}, "method": {"name": "magnetocrystalline anisotropy, for the crystal as relaxed in r²SCAN+U (U = 2.5 eV on Fe)", "program": "dft"}, "notes": ["The remaining notes are on the crystal's structure and ground state.", "In our tests on oxides, the gap in r²SCAN with a U missed measured ones by 0.5 eV on average, and was about as often too wide as too narrow.", "r²SCAN+U can choose the wrong magnetic order, or give one to a crystal that really has none."], "caution": "The crystal's structure or ground state is in some doubt; see the notes after the results.", "structure": {"cell": {"a": 9.513, "b": 12.316, "c": 3.08}, "sites": [["Fe", "2a", 0, 0, 0], ["Fe", "2d", 0, 0.5, 0.5], ["Fe", "4g", 0.2444, 0.387, 0], ["Fe", "4h", -0.0018, 0.2261, 0.5], ["B", "4g", 0.2349, 0.638, 0], ["O", "4g", 0.1209, 0.1383, 0], ["O", "4g", 0.1598, 0.542, 0], ["O", "4g", 0.1628, 0.7352, 0], ["O", "4h", 0.1174, 0.918, 0.5], ["O", "4h", 0.1105, 0.3595, 0.5]], "relaxed_in": "r²SCAN+U (U = 2.5 eV on Fe)", "starting_structure": "a measured one from the Crystallography Open Database"}, "ground_state": {"method": "r²SCAN+U", "program": "dft", "energy_above_hull_meV_per_atom": 0, "magnetic_order": "antiferromagnetic"}, "notes_on_the_results": {"notes": ["The anisotropy is not settled, since the spins' response to spin–orbit coupling comes out unstable. An unstable response may be the method's fault, or the calculated collinear order may be no minimum.", "The remaining notes are on the crystal's structure and ground state.", "The lowest calculated mixture of competing phases rests on the fitted energy of Fe, with which that metal's compounds are usually off by 0.1 eV for each of its atoms, and seldom by over 0.3. Alloys and other metal-rich compounds of Fe are left out in r²SCAN+U, and one of them might lower the mixture.", "In its magnetic order, a distortion shifts atoms by up to 0.03 Å, which is averaged out in the structure that is given."]}, "run_times": {"this_calculation": ["r²SCAN single point with force-theorem magnetic anisotropy, stopped by an error, 3 runs (72 atoms, 18 k-points, spin-polarised): 13 to 33 min each on 16 vCPUs (AMD EPYC), summing to 62 min."]}}